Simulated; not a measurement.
{"formula": "AcGaOS2", "space_group": "Pbcm", "property": "electric field gradients and quadrupole couplings", "method": {"name": "r²SCAN", "program": "dft", "known_error": "In our tests on 74 crystals, 83 quadrupole couplings of various elements lay typically 10% from the measured ones, and within 25% four times in five, though small ones can be far off."}, "notes": ["The gradients are for atoms at rest. Vzz is the tensor's principal value of largest size. A coupling is the size of eQVzz/h, for the isotope's tabulated quadrupole moment Q (Stone, IAEA, INDC(NDS)-0833, 2021). A site's number counts its element's sites in the structure's order.", "We haven't compared a gradient at Ac with measurement, so the known error doesn't cover it.", "The values leave out spin–orbit coupling.", "The remaining notes are on the crystal's structure and ground state.", "The gap in r²SCAN is typically 20 to 30% too narrow, by our tests."], "caution": "Some of these results are doubtful; see the notes after them.", "values": {"sites": {"Ga": {"Vzz_1e21_V_per_m2": -4.77, "asymmetry": 0.85, "Vzz_axis": "along a", "isotope": "69Ga", "quadrupole_coupling_size_MHz": 19.7, "highest_NQR_line_MHz": 11.0}, "Ac": {"Vzz_1e21_V_per_m2": -17.5, "asymmetry": 0.52}, "O": {"Vzz_1e21_V_per_m2": 6.2, "asymmetry": 0.47, "isotope": "17O", "quadrupole_coupling_size_MHz": 3.84, "highest_NQR_line_MHz": 1.11}, "S1": {"Vzz_1e21_V_per_m2": 9.04, "asymmetry": 0.11, "isotope": "33S", "quadrupole_coupling_size_MHz": 15.2, "highest_NQR_line_MHz": 7.6}, "S2": {"Vzz_1e21_V_per_m2": 9.69, "asymmetry": 0.12, "isotope": "33S", "quadrupole_coupling_size_MHz": 16.3, "highest_NQR_line_MHz": 8.15}}}, "structure": {"cell": {"a": 5.895, "b": 11.885, "c": 5.659}, "sites": [["Ga", "4d", 0.0212, 0.1676, 0.25], ["Ac", "4d", 0.347, 0.8934, 0.25], ["O", "4c", 0.8849, 0.25, 0], ["S", "4d", 0.1563, 0.4987, 0.25], ["S", "4d", 0.3958, 0.1563, 0.25]], "relaxed_in": "r²SCAN", "starting_structure": "a guess, made by putting other elements into another crystal's structure, and relaxing or resizing it with learned potentials"}, "ground_state": {"method": "r²SCAN", "program": "dft", "energy_above_hull_meV_per_atom": 0, "magnetic_order": "none"}, "notes_on_the_results": {"notes": ["By Löwdin's projections, Ga's p orbital along the axis of Vzz holds 0.57 electrons, and the two across it 0.47 each on average. These counts move charge from anions to cations, so they compare only between sites with like neighbours, and to about 0.03 electron. In our tests an imbalance of under 0.2 electron followed the gradient poorly.", "Where the asymmetry is near 1, Vzz's sign and axis say little."]}, "run_times": {"this_property": ["r²SCAN single point with electric field gradients (20 atoms, 100 k-points): 67 s on 4 vCPUs (Intel Xeon).", "r²SCAN single point (20 atoms, 100 k-points): 1.7 min on 4 vCPUs (Intel Xeon).", "Together these used 11 vCPU-minutes."]}}